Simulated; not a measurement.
{"step": "CH3C(C)C(C)CH3* → CH3C(C)CCH3* + C*", "face": "Ru(0001)", "about": "Part of a network of reactions for the thermal atomic layer deposition of Ru on itself. The slab was cut from the crystal at rev-vdW-DF2's lattice (a = 2.711, c = 4.276 Å), and is 6.4 Å thick, with its lowest 50% of atoms held. In rev-vdW-DF2's tests of this slab with Cl, CO and an adatom, a finer k-mesh than the energies' moved an energy of adsorption by up to 0.01 eV (0.5%), a wider cell (where the site was the same) by 0.01 eV (0.6%), and more held layers by 0.07 eV (3.3%), where the percentages are of those energies' mean size.", "method": "Plane-wave PAW DFT in our DFT code. rev-vdW-DF2 made the structures and vibrations, from starts that learned potentials proposed, and r²SCAN+rVV10, optB88-vdW and RPBE are single points on those structures. optB88-vdW is close kin to rev-vdW-DF2, so their agreement shows little, and RPBE has no dispersion, so it binds large fragments too weakly. A star marks what is adsorbed. Each fragment is alone in its cell on a clean face, where a film that grows is crowded and rough. Energies are electronic, with no zero-point energy unless they say so. The slab is Ru64, with its lowest 32 atoms held, in a cell of 1.02 nm² by 25 Å, with a dipole correction. Its k-mesh is 2×2 shifted for structures and 3×3 shifted for energies, which are extrapolated from a Gaussian smearing of 0.2 eV. Each energy had a search for lower electronic states. rev-vdW-DF2's also tested for a magnet, and the other methods have spin only where it found one. Wavenumbers are with the slab held still, so by the reduced mass the stretch of a bond to one of its atoms is too low, by up to about half where that atom is much the lighter. Reactants and products are each at their lowest found, and apart, from runs that aren't among those timed here. Atoms count as bonded within 1.22 times the sum of their covalent radii plus 0.1 Å, and hollows of different stacking aren't told apart.", "search": "The learned potential PET-MAD began 18 scans and 40 guesses with the bonds half made, and refined the lowest, which it also tried at 24 other places. Another learned potential climbed from 32 copies of the lowest tops. DFT tried 1 of the lowest paths, and a lower one may exist. Moves between sites and conformers are taken to be faster than the step. One calculator jumped between all these structures, which is the likely cause of any warning on its trajectory's energy.", "known_errors": ["Against 15 barriers of small molecules on Ru, Rh, Ir and NiAl, derived from measurements (three are those of functionals that match molecular beams, one of them RPBE), the mean absolute error was 0.41 eV (46% of the mean size) in rev-vdW-DF2, 0.50 (55%) in r²SCAN+rVV10, 0.35 (39%) in optB88-vdW and 0.16 (18%) in RPBE. On average rev-vdW-DF2 put the 7 from the gas 0.56 eV (77%) too low, the 5 splittings on the surface 0.29 eV (31%) too low and the 3 recombinations 0.28 eV (22%) too high. In rev-vdW-DF2, 29 differences between them of over 0.2 eV (0.87 on average) were 58% off, and 86% had the right sign. So rev-vdW-DF2 missed our pass mark (0.2 eV and 25%, with differences under 50% off and 85% right in sign). RPBE met it. Trends between faces are barely tested. No measured case had a halogen, a precursor or a large ligand, or was on Mo or a silicide.", "A random 162 steps were searched again on PET-MAD alone, about three times as hard and from another seed. In rev-vdW-DF2 its top was over 0.1 eV lower (about 14% of a typical barrier) in 24, and that much higher in 11. Only 10 of the lower ones were converged saddles that lead to the products, and those were at most 0.5 eV lower.", "As a test of the program alone, VASP made r²SCAN+rVV10 single points on the same structures for 1099 steps of smaller fragments without spin. Its barriers differed from our DFT code's by a mean 0.004 eV (0.6% of their mean size), and by at most 0.03."], "outcome": "The top is a saddle that was converged on DFT's forces, with a negative curvature along its mode. DFT relaxations from its two sides gave the structures before and after it. Those could stop at 0.05 eV/Å, so either may be a shelf and no true minimum.", "top_above_the_reactants_eV": {"rev-vdW-DF2": 1.28, "r²SCAN+rVV10": 1.28, "optB88-vdW": 1.31, "RPBE": 1.36, "range": "0.08 eV, 6% of their mean size (0.03 eV without RPBE)"}, "reaction_energy_eV": {"rev-vdW-DF2": 0.37, "r²SCAN+rVV10": 0.19, "optB88-vdW": 0.4, "RPBE": 0.53, "range": "0.34 eV, 91% of their mean size (0.21 eV without RPBE)", "signs": "agree"}, "rates": {"about": "By transition-state theory, at kT/h over the highest in free energy of the top and the two sides, with no tunnelling, diffusion or count of equivalent paths. Where two fragments meet, a constant is per site, and is to be multiplied by both coverages. The adsorbate's atoms vibrate harmonically on a rigid slab, with imaginary modes and those under 50 cm⁻¹ raised to that, which understates the entropy of what is loosely bound.", "°C": [200, 300, 400], "forward": {"rev-vdW-DF2_zero_point_change_to_the_top_eV": -0.07, "rev-vdW-DF2_prefactor_over_the_top_at_300_°C_per_s": "8.0e+12", "log10_rate_constant_per_s": {"rev-vdW-DF2": [-0.1, 2.2, 3.8], "r²SCAN+rVV10": [0.0, 2.3, 3.9], "optB88-vdW": [-0.4, 2.0, 3.7], "RPBE": [-1.0, 1.5, 3.2], "range": [1.0, 0.8, 0.7], "range_without_RPBE": [0.4, 0.3, 0.2]}}, "backward": {"rev-vdW-DF2_zero_point_change_to_the_top_eV": 0.0, "rev-vdW-DF2_prefactor_over_the_top_at_300_°C_per_s": "4.9e+12", "log10_rate_constant_per_s": {"rev-vdW-DF2": [2.9, 4.6, 5.8], "r²SCAN+rVV10": [1.1, 3.2, 4.6], "optB88-vdW": [3.0, 4.7, 5.9], "RPBE": [3.8, 5.4, 6.5], "range": [2.7, 2.2, 1.9], "range_without_RPBE": [1.9, 1.5, 1.3]}}}, "in_rev-vdW-DF2": {"apart": {"CH3C(C)C(C)CH3*": "C to 3 Ru (×2); C to 1 Ru (×2)", "C*": "C to 3 Ru", "CH3C(C)CCH3*": "C to 3 Ru; C to 1 Ru; C to 2 Ru"}, "along_the_path": {"before": {"eV_against_the_top_on_the_structures_mesh": -1.3, "parting_C1–C2_Å": 1.43, "bonded": "C to 3 Ru (×2); C to 1 Ru (×2)"}, "top": {"eV_against_the_top_on_the_structures_mesh": 0.0, "parting_C1–C2_Å": 2.05, "bonded": "C to 3 Ru (×2); C to 1 Ru (×2)"}, "after": {"eV_against_the_top_on_the_structures_mesh": -0.5, "parting_C1–C2_Å": 2.73, "bonded": "C to 3 Ru (×2); C to 2 Ru; C to 1 Ru"}}, "at_the_top": {"bonds_to_the_slab_Å": {"C1–Ru(s)": [1.95, 1.96, 1.97], "C2–Ru(s)": [2.13], "C7–Ru(s)": [2.27], "C8–Ru(s)": [1.99, 2.0, 2.08]}, "own_bonds_Å": {"C2–C3": 1.5, "C2–C7": 1.44, "C7–C8": 1.44, "C7–C9": 1.5}, "bader_charge_e": -1.07, "bader_charges_e": {"C1": -0.55, "C2": -0.16, "C3": 0.02, "C7": -0.05, "C8": -0.49, "C9": 0.03}, "work_function_eV": {"clean": 5.3, "with_it": 4.59}, "d_band_centre_of_the_bonded_atoms_when_clean_eV": -1.46, "largest_move_of_a_slab_atom_Å": 0.14, "wavenumbers_cm-1": "329i 117 141 148 170 199 265 292 329 377 433 494 514 561 585 599 819 943 970 998 1030 1056 1262 1289 1331 1350 1398 1416 1427 1430 2907 2926 2960 2990 3024 3026", "structure_Å": "C1 0.00 0.00 1.19; C2 1.02 1.59 2.00; C3 0.43 2.45 3.08; H4 0.50 1.95 4.06; H5 0.98 3.41 3.15; H6 -0.62 2.70 2.88; C7 2.32 1.01 2.20; C8 2.71 -0.01 1.26; C9 3.18 1.37 3.38; H10 4.20 1.02 3.22; H11 2.79 0.88 4.29; H12 3.20 2.45 3.57; Ru(s) -1.42 -0.78 0.11; Ru(s) 1.35 -0.85 0.06; Ru(s) 0.01 1.66 0.12; Ru(s) 2.72 1.69 0.07; Ru(s) 4.13 -0.79 0.10"}}, "run_times": ["a search for a fragment's poses with the learned potential PET-MAD (76 atoms): 213 s on 16 vCPUs (AMD EPYC).", "a search for a step's saddles with the learned potential PET-MAD (76 atoms): 663 s on 16 vCPUs (AMD EPYC).", "rev-vdW-DF2 search for a saddle and its ends in our DFT code, with the learned potential PET-MAD choosing the steps (76 atoms): 292 s on 16 vCPUs (AMD EPYC).", "rev-vdW-DF2 relaxation of a slab in our DFT code (64 atoms): 29 s on 16 vCPUs (AMD EPYC).", "rev-vdW-DF2 single point on a slab in our DFT code, with a search for lower electronic states, 3 runs (64 to 76 atoms): 18 to 319 s each on 16 vCPUs (AMD EPYC).", "r²SCAN+rVV10 single point on a slab in our DFT code, with a search for lower electronic states, 2 runs (64 to 76 atoms): 115 to 136 s each on 16 vCPUs (AMD EPYC).", "optB88-vdW single point on a slab in our DFT code, with a search for lower electronic states, 2 runs (64 to 76 atoms): 35 to 56 s each on 16 vCPUs (AMD EPYC).", "RPBE single point on a slab in our DFT code, with a search for lower electronic states, 2 runs (64 to 76 atoms): 31 to 43 s each on 16 vCPUs (AMD EPYC).", "searches for saddles and their ends with a learned potential, and not DFT (76 atoms): 24 s on one shared H100.", "rev-vdW-DF2 force constants of an adsorbate by finite differences in our DFT code, 2 runs (76 atoms): 501 to 572 s each on 16 vCPUs (AMD EPYC)."]}